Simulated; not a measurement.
{"material": "perovskite BaTiO₃, as a (001) film clamped to the lattice of SrMoO₃", "wanted": "its permittivity, soft modes and gap, as a capacitor's dielectric", "series": ["perovskite ATiO₃, as a (001) film clamped to the lattice of SrMoO₃: A changes", "perovskite BaTiO₃, as a (001) film clamped to the lattice of an electrode: the electrode changes"], "method": "Plane-wave PAW DFT in VASP 6.6.1 (a patched build, r10), at 0 K and without spin, in a neutral periodic cell, Ba₄Ti₄O₁₂. It has a cutoff of 600 eV, mostly the GW potentials, a correction for Pulay stress, and 16 k-points, moved a quarter of a step off Γ. The learned potential PET-MAD searched for distortions from 34 shaken starts, in 2 orientations, and PBEsol relaxed its lowest 2 minima and went on from the lowest. Each functional relaxed the atoms and the lattice itself, and went on downhill wherever a vibration at Γ was unstable, alone or with a strain, whose stiffness was taken from the learned potential. So only distortions with this cell's period were tried. The film is a bulk cell with no surfaces, which can stretch and shear out of its plane. Its strain is counted from the stress-free cell's lattice in the same functional, made cubic at its own volume, and is positive in tension. The electrode gives only its lattice, which is relaxed in that functional without spin. The misfit is between the two crystals' lattices, each averaged to its ideal phase's symmetry. Force constants are by central differences: along all 57 directions in PBEsol, and along the soft and polar ones (10 in r²SCAN+rVV10 and 11 in the LDA) in the others, with PBEsol's between the rest. Optical permittivities and Born charges are by perturbation theory, which VASP doesn't have for meta-GGAs. So each permittivity that is labelled r²SCAN+rVV10 has that functional's structure and forces, but PBEsol's optical part and Born charges on that structure. For fields of 1 MV/cm, the atoms are relaxed at fixed strain under the field's forces on their zero-field Born charges, with the symmetry that the field leaves. Gaps are on a finer mesh through Γ. A hybrid's is for the r²SCAN+rVV10 structure, as PBEsol's gap there plus the hybrid's change from it on a coarse mesh. The dielectric-dependent hybrid is PBE0 with its share of exact exchange set to 1 over PBEsol's mean optical permittivity there. G₀W₀'s gap is likewise PBEsol's plus its change, from PBEsol's orbitals in the primitive cell, with full-frequency screening and the basis extrapolated from cutoffs of 250 and 400 eV.", "definitions": "Permittivities are relative and at fixed strain, for one domain with classical ions at 0 K, and have no part from moving walls, hopping defects or carriers. a, b and c are the conventional axes of the ideal perovskite structure, as this cell deforms them. Where it shears them, values along a, b and c are along the three perpendicular directions that lie nearest to them. A mean is a third of the trace. A numerical range is for every force constant being 0.1 eV/Å² stiffer or softer, and a permittivity is given as over a value where a direction that carries a dipole is too flat to resolve. The permittivity between two fields is the change in electric displacement over the change in field, each applied to the relaxed cell. An axis's soft mode is the lowest transverse vibration that gives at least a tenth of the ions' permittivity along it, or else the one that gives most. Where several give about a tenth, a slight change in the forces can change which that is. Even with no strain, a film's plane can split equal vibrations, and so their share. A negative frequency is an imaginary one. A polar distortion is one that allows a polarisation which the ions on their ideal sites wouldn't, and may be only a dopant's off-centring. Shifts are from the nearest ideal sites, less the anions' mean shift. Their polarisation has no part from the electrons, and includes that of the atoms that move around a dopant or vacancy, which isn't ferroelectricity. Space groups hold within 0.012 Å, and coordinations are Hoppe's effective ones. A cell's framework is the bonds of the cations on Ti's sites, up to 1.3 times each one's mean length. The cell counts as its phase while it keeps most of the ideal framework's bonds, gains few others, and keeps roughly its shape, so it may be tilted, distorted, or rebuilt around a dopant.", "known_errors": ["Against measurements, where the first method is judged by marks that were set beforehand. In these checks alone, a cell with any polar distortion counts as having a 1/ε of 0, since none of the measured crystals is ferroelectric.", "1/ε of titanates and KTaO₃ at room temperature, in r²SCAN+rVV10, PBEsol and the LDA: 5 values are off by a mean 46%, 61% and 32%, or with signs −43%, −61% and −12% (mark 20%). That misses. Scored again afterwards, with each polar cell's own permittivity: 5 values are off by a mean 36%, 42% and 32%, or with signs −33%, −41% and −12%.", "1/ε of rutile, titanates and BaZrO₃ under 50 K, in r²SCAN+rVV10, PBEsol and the LDA: 6 values are off by a mean 32%, 49% and 31%, or with signs −27%, −49% and −2.7% (mark 20%). That misses.", "1/ε between undoped oxides or their axes, in r²SCAN+rVV10, PBEsol and the LDA: 20 changes are off by 23%, 24% and 26% of their mean size (mark 50%); the sign is right in 20, 20 and 20 of 20 (mark 80%). That passes. Scored again afterwards, with each polar cell's own permittivity: 20 changes are off by 24%, 26% and 26% of their mean size; the sign is right in 20, 19 and 20 of 20.", "Whether a crystal, alloy or strained film is ferroelectric when cold, in r²SCAN+rVV10, PBEsol and the LDA: it's right in 17, 15 and 17 of 19 (mark 80%). That passes.", "Anatase's soft mode under strain, with no measurement on strained rutile, in r²SCAN+rVV10, PBEsol and the LDA: 3 changes are off by 113%, 121% and 62% of their mean size (mark 50%); the sign is right in 3, 3 and 3 of 3 (mark 100%). That misses.", "SrTiO₃'s permittivity between ±1 MV/cm at room temperature, from a fit that is probably extrapolated, and which of two directions in rutile a field lowers more, in r²SCAN+rVV10, PBEsol and the LDA: 1 value is off by 39%, 54% and 17%, or with signs 39%, 54% and 17% (mark 30%); the sign is right in 1, 1 and 1 of 1 (mark 100%). That misses.", "Undoped oxides' soft modes at room temperature, in r²SCAN+rVV10, PBEsol and the LDA: 11 values are off by a mean 17%, 27% and 15%, or with signs −14%, −27% and −9% (mark 15%). That misses.", "Lattice constants from rutile to RuO₂, IrO₂ and SnO₂, in r²SCAN+rVV10, PBEsol and the LDA: 6 changes are off by 10%, 17% and 16% of their mean size (mark 20%); the sign is right in 6, 6 and 6 of 6 (mark 100%). That passes.", "Undoped oxides' lattice constants at room temperature, in r²SCAN+rVV10, PBEsol and the LDA: 12 values are off by a mean 0.2%, 0.3% and 1.2%, or with signs −0.2%, −0.3% and −1.2% (mark 0.5%). That passes.", "Undoped oxides' optical permittivity, which for the first method is PBEsol's on its structure, in r²SCAN+rVV10, PBEsol and the LDA: 7 values are off by a mean 15%, 16% and 15%, or with signs 15%, 16% and 15% (mark 10%). That misses.", "Undoped oxides' gaps, mostly optical ones, in HSE06, the dielectric-dependent hybrid, r²SCAN+rVV10, PBEsol and the LDA: 18 values are off by a mean 8%, 6%, 29%, 42% and 40%, or with signs −2.6%, 3.0%, −29%, −42% and −40% (mark 10%); 11 changes are off by 38%, 20%, 38%, 48% and 43% of their mean size (mark 50%); the sign is right in 10, 11, 10, 9 and 10 of 11 (mark 80%). That passes.", "A ferroelectric cell's permittivity is that of one frozen domain. So a dopant or strain that makes it more polar can lower it here, and yet raise it at room temperature, by bringing the Curie point nearer. No such permittivity has a check against measurements.", "A finer k-mesh moved a soft mode's force constant by up to 0.1 eV/Å² in rutile, anatase and SrTiO₃, which is about 3% of a permittivity of 100, and 30% of one of 1,000. Equivalent axes can differ by as much. Four cases were repeated whole on finer meshes, which moved their gaps by under 1%.", "In the first 63 repeats in Quantum ESPRESSO, with other potentials, PBEsol's 1/ε differed by a median 3%. Soft crystals differed more: KTaO₃'s permittivity was about 330 here and 2,500 there, and BaO's 109 and 75.", "The learned potential slightly favours polar forms. Of the first 135 cells that were searched again from another seed, two ended lower, by 1 and 4 meV per formula unit. "], "doubts": ["Some of these results are doubtful; see the notes after them."], "static_permittivity_normal_to_the_film": {"r²SCAN+rVV10": 28.0, "PBEsol": 32.2, "LDA": 43.4}, "static_permittivity_along_a_b_c": {"r²SCAN+rVV10": [133, 133, 27.9], "PBEsol": [140, 140, 32.2], "LDA": [459, 459, 43.4]}, "mean_static_permittivity": {"r²SCAN+rVV10": 97.7, "PBEsol": 104, "LDA": 321}, "principal_static_permittivities": {"r²SCAN+rVV10": [24.5, 107, 161], "PBEsol": [28.5, 115, 168], "LDA": [39.0, 387, 540]}, "optical_permittivity_along_a_b_c": {"PBEsol on the r²SCAN+rVV10 structure": [6.2, 6.2, 5.62], "PBEsol": [6.24, 6.24, 5.72], "LDA": [6.5, 6.5, 6.0]}, "normal to the film": {"static_permittivity's_numerical_range": {"r²SCAN+rVV10": [27.6, 28.4], "PBEsol": [31.7, 32.7], "LDA": [42.4, 44.7]}, "permittivity_between_fields_of_±1_MV_per_cm": {"r²SCAN+rVV10": 28.1, "PBEsol": 32.5, "LDA": 45.3}, "polarisation_gained_in_each_field_uC_per_cm2": {"r²SCAN+rVV10": [2.49, 2.3], "PBEsol": [2.94, 2.64], "LDA": [4.35, 3.5]}, "energy_stored_in_each_field_J_per_cm3": {"r²SCAN+rVV10": [1.25, 1.13], "PBEsol": [1.51, 1.3], "LDA": [2.31, 1.71]}}, "soft_mode_along_a_b_c_per_cm": {"r²SCAN+rVV10": [126, 126, 152], "PBEsol": [124, 124, 147], "LDA": [72, 72, 83]}, "its_share_of_the_ions'_permittivity": {"r²SCAN+rVV10": [0.6, 0.6, 0.22], "PBEsol": [0.6, 0.6, 0.22], "LDA": [0.58, 0.58, 0.12]}, "the_cell's_lowest_and_highest_optical_vibration_per_cm": {"PBEsol": [102, 772]}, "gap_eV": {"r²SCAN+rVV10": 2.42, "PBEsol": 2.03, "LDA": 1.89, "HSE06": 3.54, "dielectric-dependent hybrid": 3.53, "G₀W₀": 3.97}, "dielectric-dependent_hybrid's_share_of_exact_exchange": 0.167, "space_group": {"r²SCAN+rVV10": "Cm, with a polar distortion", "PBEsol": "Cm, with a polar distortion", "LDA": "Cm, with a polar distortion"}, "a_b_c_A": {"r²SCAN+rVV10": [3.961, 3.961, 4.074], "PBEsol": [3.951, 3.951, 4.049], "LDA": [3.919, 3.919, 3.988]}, "angles_deg": {"r²SCAN+rVV10": [89.9, 89.9, 90.0], "PBEsol": [89.9, 89.9, 90.0], "LDA": [90.0, 90.0, 90.0]}, "volume_per_formula_unit_A3": {"r²SCAN+rVV10": 63.93, "PBEsol": 63.22, "LDA": 61.25}, "mean_polar_shift_of_Ti_along_a_b_c_A": {"r²SCAN+rVV10": [-0.059, -0.059, -0.162], "PBEsol": [-0.058, -0.058, -0.152], "LDA": [-0.031, -0.031, -0.12]}, "polarisation_of_the_ions'_shifts_by_formal_charges_uC_per_cm2": {"r²SCAN+rVV10": 23.3, "PBEsol": 22.6, "LDA": 17.2}, "mean_angle_at_the_anions_that_join_octahedra_deg": {"r²SCAN+rVV10": 172.7, "PBEsol": 172.9, "LDA": 174.8}, "as_a_film": {"normal_along_a_b_c": [0.0, 0.0, 1.0], "electrode's_a_A": {"r²SCAN+rVV10": [3.961], "PBEsol": [3.951], "LDA": [3.919]}, "strain_of_a_that_sets_the_plane_percent": {"r²SCAN+rVV10": [-1.11], "PBEsol": [-0.98], "LDA": [-0.73]}, "mean_stress_in_the_plane_GPa": {"r²SCAN+rVV10": -1.3, "PBEsol": -1.2, "LDA": -1.2}, "energy_over_the_stress-free_cell_meV_per_formula_unit": {"r²SCAN+rVV10": 5.4, "PBEsol": 4.2, "LDA": 3.0}}, "what_explains_them_in_r²SCAN+rVV10": {"by_element": {"Ba": {"mean_bond_A": 2.824, "shortest_bond_A": 2.771, "coordination": 11.9, "largest_shift_A": 0.1, "mean_PBEsol_born_charge_along_a_b_c_e": [2.77, 2.77, 2.86]}, "Ti": {"mean_bond_A": 1.952, "shortest_bond_A": 1.841, "coordination": 5.2, "largest_shift_A": 0.18, "mean_PBEsol_born_charge_along_a_b_c_e": [6.69, 6.69, 5.56]}, "O": {"largest_shift_A": 0.04, "mean_PBEsol_born_charge_along_a_b_c_e": [-3.15, -3.15, -2.81]}}, "framework's_bonds": {"ideal": 24, "lost": 0, "new": 0}, "valence_edge": {"over_the_mean_potential_at_the_oxygen_cores_eV": 122.18, "elements'_shares": {"O": 0.99}}, "conduction_edge": {"over_the_mean_potential_at_the_oxygen_cores_eV": 124.61, "elements'_shares": {"Ti": 0.93, "O": 0.05}}}, "changes": {"from": "perovskite BaTiO₃, as a (001) film at 0% biaxial strain", "1000 over the static permittivity normal to the film": {"r²SCAN+rVV10": 15.1, "PBEsol": 13.0, "LDA": 12.0, "methods_agree_on_the_sign": "yes"}, "1000 over the mean static permittivity": {"r²SCAN+rVV10": -10.1, "PBEsol": -8.1, "LDA": -8.0, "methods_agree_on_the_sign": "yes"}, "the permittivity between fields of ±1 MV/cm normal to the film": {"r²SCAN+rVV10": -24.2, "PBEsol": -32.4, "LDA": -214.7, "methods_agree_on_the_sign": "yes"}, "the gap, in eV": {"r²SCAN+rVV10": -0.33, "PBEsol": -0.28, "LDA": -0.24, "HSE06": -0.32, "dielectric-dependent hybrid": -0.34, "methods_agree_on_the_sign": "yes"}}, "r²SCAN+rVV10_structure": {"cell_A": [[3.961, 3.961, 0.0], [3.961, -3.961, 0.0], [-0.02, -0.02, -8.149]], "fractional_positions": {"Ba": "0.9969 0.0000 0.5051; 0.9969 0.0000 0.0051; 0.4969 0.5000 0.5051; 0.4969 0.5000 0.0051", "Ti": "0.9897 0.5000 0.7636; 0.9897 0.5000 0.2636; 0.4897 0.0000 0.7636; 0.4897 0.0000 0.2636", "O": "0.0020 0.5000 0.4894; 0.0020 0.5000 0.9894; 0.2557 0.2485 0.7460; 0.5020 0.0000 0.4894; 0.2557 0.2485 0.2460; 0.5020 0.0000 0.9894; 0.2557 0.7515 0.7460; 0.2557 0.7515 0.2460; 0.7557 0.2515 0.7460; 0.7557 0.7485 0.7460; 0.7557 0.2515 0.2460; 0.7557 0.7485 0.2460"}}, "notes_on_the_results": {"doubts": ["In r²SCAN+rVV10, PBEsol and the LDA the cell is polar, so its permittivity may be a frozen ferroelectric's, and far from that at room temperature."]}, "run_times": ["a search with the learned potential PET-MAD, 3 runs (20 atoms): 74 to 86 s each on 16 vCPUs (AMD EPYC, Intel Xeon).", "PBEsol relaxation in VASP, 8 runs (20 atoms): 133 to 813 s each on 16 vCPUs (AMD EPYC, Intel Xeon).", "PBEsol forces on displaced atoms in VASP, 4 runs (20 atoms): 624 to 1,088 s each on 16 vCPUs (AMD EPYC).", "r²SCAN+rVV10 relaxation in VASP, 3 runs (20 atoms): 628 to 2,019 s each on 16 vCPUs (AMD EPYC).", "PBEsol permittivity and Born charges by perturbation theory in VASP, 3 runs (20 atoms): 729 to 1,268 s each on 16 vCPUs (AMD EPYC, Intel Xeon).", "r²SCAN+rVV10 forces on displaced atoms in VASP, 4 runs (20 atoms): 692 to 859 s each on 16 vCPUs (AMD EPYC).", "r²SCAN+rVV10 relaxation under constant forces in VASP, 2 runs (20 atoms): 763 to 1,199 s each on 16 vCPUs (AMD EPYC).", "r²SCAN+rVV10 levels on a fine mesh in VASP (20 atoms): 661 s on 16 vCPUs (AMD EPYC).", "PBEsol relaxation under constant forces in VASP, 2 runs (20 atoms): 171 to 193 s each on 16 vCPUs (AMD EPYC, Intel Xeon).", "PBEsol levels on a fine mesh in VASP, 3 runs (20 atoms): 167 to 291 s each on 16 vCPUs (AMD EPYC).", "LDA relaxation in VASP, 3 runs (20 atoms): 174 to 934 s each on 16 vCPUs (AMD EPYC, Intel Xeon).", "LDA forces on displaced atoms in VASP, 3 runs (20 atoms): 270 to 547 s each on 16 vCPUs (AMD EPYC).", "LDA permittivity and Born charges by perturbation theory in VASP (20 atoms): 561 s on 16 vCPUs (AMD EPYC).", "LDA relaxation under constant forces in VASP, 2 runs (20 atoms): 166 to 227 s each on 16 vCPUs (Intel Xeon).", "LDA levels on a fine mesh in VASP (20 atoms): 161 s on 16 vCPUs (AMD EPYC).", "HSE06 single point in VASP, 2 runs (20 atoms): 410 to 457 s each on 32 vCPUs (AMD EPYC).", "dielectric-dependent hybrid single point in VASP (20 atoms): 407 s on 32 vCPUs (AMD EPYC).", "PBEsol levels corrected by G₀W₀ in VASP (5 atoms): 1,225 s on 32 vCPUs (AMD EPYC)."]}